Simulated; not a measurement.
{"formula": "C19H16N2O4", "space_group": "P1", "property": "refractive index and optical absorption", "method": {"name": "r²SCAN+rVV10 by independent particles, moved to HSE06's gap, without excitons, local fields, phonons or spin–orbit coupling", "program": "dft", "known_error": "In our tests on three crystals of molecules or rare-gas atoms the refractive index was 6 to 9% too high, partly because their relaxed cells are denser than the measured ones."}, "notes": ["Local fields, which are strong in a molecule or a molecular ion, would lower the index most along its bonds, and can halve the birefringence, though they hardly changed a carbonate's.", "The onsets rest on HSE06's gap, which is too narrow in such crystals, and leave out excitons, which lower a real edge and so take back much of that error, or reverse it. In our two tests, that gap lay 0.3 and 0.4 eV above the measured edge of absorption.", "Coordinates of k are in the reciprocal axes of the conventional cell."], "caution": "Some of these results are doubtful; see the notes after them.", "values": {"refractive_index_at_long_wavelengths": 1.87, "electronic_permittivity": 3.55, "refractive_index_at_589_nm": 1.95, "refractive_index_at_589_nm_by_polarisation": {"nearly perpendicular to the bc plane": 1.59, "at 10° from b": 1.89, "at 30° from c": 2.37}, "birefringence_at_long_wavelengths": 0.618, "birefringence_at_589_nm": 0.78, "abbe_number": 12, "onset_of_direct_absorption_at_1_per_μm_eV": 3.19, "onset_above_band_gap_eV": 0.47, "onset_of_direct_absorption_at_10_per_μm_eV": 3.58, "direct_absorption_at_589_nm_per_μm": 0, "efficiency_of_an_ideal_solar_cell_0.5_μm_thick_by_direct_absorption_percent": 1.8}, "structure": {"cell": {"a": 3.7, "b": 10.17, "c": 10.824, "alpha": 65.52, "beta": 85.98, "gamma": 89.56}, "sites": [["C", "1a", 0, 0, 0], ["C", "1a", 0.0036, 0.3244, 0.6657], ["C", "1a", 0.0542, 0.2379, 0.7993], ["C", "1a", 0.1753, 0.9342, 0.4216], ["C", "1a", 0.2201, 0.842, 0.5553], ["C", "1a", 0.3044, 0.5649, 0.0788], ["C", "1a", 0.3289, 0.6192, 0.8356], ["C", "1a", 0.3671, 0.4739, 0.2113], ["C", "1a", 0.3765, 0.7071, 0.5844], ["C", "1a", 0.3977, 0.5214, 0.974], ["C", "1a", 0.4223, 0.7731, 0.3427], ["C", "1a", 0.4388, 0.6033, 0.7215], ["C", "1a", 0.48, 0.6745, 0.4733], ["C", "1a", 0.5521, 0.3853, 0.0112], ["C", "1a", 0.6021, 0.3012, 0.1467], ["C", "1a", 0.7446, 0.1199, 0.6392], ["C", "1a", 0.7934, 0.0333, 0.7754], ["C", "1a", 0.8444, 0.2657, 0.5851], ["C", "1a", 0.9486, 0.0916, 0.858], ["H", "1a", 0.0575, 0.0397, 0.3964], ["H", "1a", 0.0881, 0.4371, 0.6192], ["H", "1a", 0.1341, 0.8753, 0.6356], ["H", "1a", 0.1793, 0.2814, 0.8622], ["H", "1a", 0.1907, -0.007, 0.1685], ["H", "1a", 0.1847, 0.6691, 0.0574], ["H", "1a", 0.1803, 0.7145, 0.8274], ["H", "1a", 0.2959, 0.505, 0.2941], ["H", "1a", 0.5024, 0.7519, 0.2544], ["H", "1a", 0.5891, 0.5087, 0.728], ["H", "1a", 0.6046, 0.5727, 0.4881], ["H", "1a", 0.6333, 0.3433, 0.9367], ["H", "1a", 0.6145, 0.0741, 0.5787], ["H", "1a", 0.6856, 0.3156, 0.3996], ["H", "1a", 0.721, 0.1956, 0.1761], ["H", "1a", 0.7431, 0.854, 0.9247], ["O", "1a", 0.1501, 0.064, 0.0674], ["O", "1a", 0.6878, 0.8935, 0.8267], ["O", "1a", 0.7947, 0.3581, 0.4574], ["O", "1a", 0.9077, 0.8694, 0.0533], ["N", "1a", 0.2724, 0.9011, 0.3165], ["N", "1a", 0.5123, 0.3433, 0.2466]], "relaxed_in": "r²SCAN+rVV10", "starting_structure": "a measured one from the Crystallography Open Database"}, "ground_state": {"method": "r²SCAN+rVV10", "program": "dft", "energy_above_hull_meV_per_atom": 199, "magnetic_order": "none"}, "notes_on_the_results": {"notes": ["Every transition is moved up by 0.77 eV, which makes the least direct gap 3.00 eV, as in HSE06. The band gap in HSE06 is 2.72 eV, and without phonons nothing is absorbed between the two.", "The transition across r²SCAN+rVV10's least direct gap, at the zone-boundary point k = (0, 0.5, 0), is weak: its Kane energy 2|p|²/m is 0.03 eV, as a mean over polarisations. The first transition at that point whose mean Kane energy is 1 eV or more lies 0.57 eV higher.", "Some polarisation reaches 1 per μm at 3.03 eV, but from 3.28 to 3.52 eV none does, and only at 4.33 eV do they all. The first polarisation lies at 24° from c and the last at 38° from a, 44° apart. In between, the strongest absorption falls back to 0.00 per μm, at 3.40 eV.", "Up to 10 eV, the mean ε₂, smoothed by 0.1 eV, has 5 peaks, of which the lowest in energy and the most prominent are 5.6 at 3.9 eV, 3.8 at 4.6 eV, 4.6 at 6.3 eV and 1.9 at 7.4 eV.", "The mean indices, the absorption, its onsets and the efficiency are from n and k averaged over the three principal polarisations, whose permittivities are the eigenvalues of the complex tensor. The electronic permittivity is the mean of those eigenvalues in the static limit, and so needn't be the mean index squared.", "Sunlight (AM1.5G) offers 3.8 mA/cm² above the band gap of 2.72 eV, of which a film 500 nm thick on a mirror, with no reflection at its front, absorbs 0.8 by direct transitions. With only the radiative loss of a perfect absorber with that gap, a film's efficiency would be 1.8%.", "A weaker band lies below the main absorption, and the onset at 1 per μm may be either's.", "The remaining notes are on the crystal's structure and ground state.", "In our tests on crystals of molecules, so narrow a gap in r²SCAN+rVV10 was typically 25 to 40% narrower than HSE06's, which may itself be too narrow."]}, "run_times": {"this_property": ["HSE06 single point with band energies (41 atoms, 32 k-points, bands at 4 k-points): 38 s on 16 vCPUs (AMD EPYC).", "r²SCAN+rVV10 single point with independent-particle optics (41 atoms, 60 k-points, 30-point k-mesh for the optics, 157 bands, k·p interpolation between the k-points): 30 s on 16 vCPUs (AMD EPYC).", "r²SCAN+rVV10 single point with independent-particle optics (41 atoms, 60 k-points, 1 k-point for the optics, 53 empty bands): 33 s on 16 vCPUs (AMD EPYC).", "Together these used 27 vCPU-minutes."]}}